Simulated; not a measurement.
{"formula": "Sr2Ag3Zn4Al", "space_group": "P-4m2", "property": "optical response and colour of a metal", "method": {"name": "r²SCAN", "program": "dft", "known_error": "In our tests on 21 metals, its reflectance near 633 nm missed the measured one by 4 percentage points in the median, but by 19 to 28 in copper, TiN and AuAl₂, and in an earlier test by 38 in VN."}, "notes": ["The spectrum is that of independent particles, without local fields or spin–orbit coupling. The free electrons' damping isn't calculated, but taken as 0.1 eV. The transitions between bands are smeared by 0.1 eV, and their lifetimes, which would smooth peaks and dips, are left out.", "A reflectance is a flat surface's at normal incidence, and the colour is that of its mirror reflection in daylight. They and ε are means over polarisations. The film is free-standing and has that mean ε, and the sunlight is AM1.5G. The sphere is far smaller than the wavelength, and a value for a range is a mean over photon energy. The dip is the lowest clear local minimum from 390 to 750 nm, and its place is only rough.", "r²SCAN puts the filled d bands of Ag too high, so any transitions from them begin too low, in a true metal by some tenths of an eV.", "The lowest plasmon is taken as the first energy at which ε₁ rises through zero with an ε₂ under 2, or under 5 if that zero is sharp. The strongest peak of energy loss can lie far higher. Over 8 eV ε₁ often grazes zero, so the plasmon can be many eV wide, and another zero could have counted. Its energy hasn't been tested against measurement."], "values": {"unscreened_plasma_energy_of_free_electrons_eV": 5.03, "least_unscreened_plasma_energy_over_polarisations_eV": 4.02, "polarisation_of_plasmon_and_onset": "across c", "lowest_plasmon_eV": 10.07, "interband_onset_eV": null, "reflectance_percent": {"450 nm": 67, "550 nm": 77, "633 nm": 77, "650 nm": 76}, "permittivity_at_633_nm": {"ε1": -18, "ε2": 14}, "dip_in_reflectance": {"wavelength_nm": 740, "reflectance_percent": 74}, "interband_ε2": {"0.5 eV": 93, "0.75 eV": 49, "1 eV": 38, "1.25 eV": 29, "1.5 eV": 21, "2 eV": 13, "3 eV": 4.5, "5 eV": 4.0}, "plasmonic_quality_−ε1/ε2_at_633_nm": 1.2, "colour_CIELAB": {"L*": 90, "a*": -1, "b*": 7, "C*": 7}, "sunlight_absorbed_by_an_opaque_piece_percent": 25, "daylight_through_a_10_nm_film_percent": 34, "width_of_hyperbolic_range_eV": 0.0, "absorption_of_a_small_sphere_in_water_um2_per_um3": {"400 to 700 nm": 25, "700 to 1350 nm": 3.6}, "mean_interband_ε2_from_800_to_2500_nm": 41}, "structure": {"cell": {"a": 4.375, "c": 11.192}, "sites": [["Sr", "2g", 0, 0.5, 0.2483], ["Ag", "1a", 0, 0, 0], ["Ag", "2g", 0, 0.5, 0.6331], ["Zn", "1c", 0.5, 0.5, 0.5], ["Zn", "1d", 0, 0, 0.5], ["Zn", "2g", 0, 0.5, 0.8693], ["Al", "1b", 0.5, 0.5, 0]], "relaxed_in": "r²SCAN", "starting_structure": "a calculated one from the Alexandria database"}, "ground_state": {"method": "r²SCAN", "program": "dft", "energy_above_hull_meV_per_atom": 56, "magnetic_order": "none"}, "notes_on_the_results": {"notes": ["The free electrons' plasma energy is 5.03 eV (5.5 across c and 4.0 along c). The plasmon is given for light polarised across c, where the crystal conducts best. With the transitions between bands, the lowest plasmon lies at 10.07 eV, where that polarisation's ε₁ rises through zero and ε₂, with the free electrons' part, is 1.0.", "For light polarised across c, the ε₂ of the transitions between bands is already over 1 at 0.3 eV, the lowest energy that is looked at, so no onset is given. A clear window, in which it stays under 1 just above the plasmon, is looked for only where the plasmon lies under 5 eV.", "At 633 nm, depending on the polarisation, it reflects 75% across c and 81% along c, a contrast of 6 points.", "The absorption of a small sphere of it in water has no strong, clear peak between 0.5 and 5 eV, but rises to 93 μm² per μm³ by 5 eV. The sphere's plasmon needs ε₁ near −3.5 and a small ε₂."]}, "run_times": {"this_property": ["r²SCAN single point with independent-particle optics (10 atoms, 294 k-points, 147-point k-mesh for the optics, 140 bands, k·p interpolation between the k-points): 90 s on 4 vCPUs (AMD EPYC)."]}}